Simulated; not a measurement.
{"formula": "Ni2RuGa3", "space_group": "P4/mmm", "property": "plasma frequency and Fermi velocity", "method": {"name": "r²SCAN", "program": "The DFT code and BoltzTraP2 26.3.1", "known_error": "In our tests on 28 metals, its plasma frequencies missed the measured ones by 13% in the median and were mostly too high, most of all in the magnets Fe and FeSn, at 1.7 and 2.6 times the measured."}, "notes": ["BoltzTraP2 interpolated the bands from 624 irreducible k-points. The sums over the Fermi surface are at 300 K, without spin–orbit coupling. The plasma frequency is Drude's, unscreened. All electrons are taken to have one mean free path λ, which isn't calculated. Correlations that make electrons heavier are left out."], "structure": {"cell": {"a": 3, "c": 8.344}, "sites": [["Ni", "2g", 0, 0, 0.342], ["Ru", "1a", 0, 0, 0], ["Ga", "1d", 0.5, 0.5, 0.5], ["Ga", "2h", 0.5, 0.5, 0.1722]], "relaxed_in": "r²SCAN", "starting_structure": "a calculated one from the Alexandria database"}, "values": {"plasma_frequency_eV": 5.36, "rms_fermi_velocity_1e5_m_per_s": 6.45, "resistivity_times_mean_free_path_1e-16_ohm_m2": 11.4, "lowest_plasma_frequency_eV": 3.84, "highest_plasma_frequency_eV": 5.97, "resistivity_times_mean_free_path_along_best_axis_1e-16_ohm_m2": 8.94, "resistivity_times_mean_free_path_along_worst_axis_1e-16_ohm_m2": 24.7}, "ground_state": {"method": "r²SCAN", "program": "dft", "energy_above_hull_meV_per_atom": 38, "magnetic_order": "none"}, "notes_on_the_results": {"notes": ["The plasma frequency is 5.97 eV in the ab plane and 3.84 along c, with a root mean square of 5.36. On their own k-mesh, these sums have 0.33 states per eV and atom at the Fermi level.", "The resistivity times λ is 8.94 × 10⁻¹⁶ Ω m² in the ab plane and 24.7 along c, with a harmonic mean of 11.4."]}, "run_times": {"this_property": ["r²SCAN single point with band energies, 4 runs (6 atoms, 588 k-points): from 9 s (bands at 105 k-points) to 16 s (bands at 320 k-points) on 4 vCPUs (AMD EPYC), summing to 53 s.", "r²SCAN single point with band energies (6 atoms, 588 k-points, bands at 624 k-points): 7 s on 16 vCPUs (AMD EPYC).", "BoltzTraP2, band interpolation and Boltzmann transport, 3 runs (6 atoms, 5 bands): from 7 s (105 irreducible k-points) to 11 s (624 irreducible k-points) on 4 vCPUs (AMD EPYC), summing to 26 s.", "Together these used 7.1 vCPU-minutes."]}}